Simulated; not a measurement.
{"formula": "Ti5Te6Se2", "space_group": "C2/m", "property": "orbital make-up of the electronic states", "method": {"name": "r²SCAN+rVV10, with Löwdin's projections of the states", "program": "our DFT code", "known_error": "In our tests on 61 crystals, our DFT code and VASP agreed within 0.05 eV on a centre and 1 point on a share nine times in ten, but another choice of orbitals often changes a share by 10 to 60% of itself, and typically moves a centre by 0.1 eV, or by 0.3 for an early metal's d and 0.7 for a metal's p."}, "notes": ["Our DFT code projects the states on free atoms' orbitals, made orthogonal by Löwdin's method, and our own script averages over energy, so counts and shares are approximate.", "A shell's centre is the mean energy of the middle 80% of its filled states, over all its element's atoms, and its marks are the means around their 10% and 90% points. Its count includes its share of the bonds, so a formally empty shell has one too.", "Energies are from the Fermi level, and states are counted down to −17 eV. A shell may have gaps between its marks, so its centre is a mean and needn't be a level. Weight in a distant band can pull a mark far out, and the centre too.", "Densities of states are of both spins, and are converged to about 5%, except beside narrow peaks and in dips. Those at the Fermi level are averaged over about 0.1 eV, so beside a steep edge they take in its tail.", "The rest of the states lies in shells that aren't named, such as most elements' outer s, or in no orbital, as between the atoms. Most metals' empty p shells aren't projected on, so their neighbours' counts and shares take in part of that weight.", "These states are calculated without spin–orbit coupling, which would split Se 4p and Te 5p.", "The remaining notes are on the crystal's structure and ground state.", "Without a U, r²SCAN+rVV10 can turn an insulating sulfide or selenide with moments into a metal, as r²SCAN did GaV₄S₈ in our tests, though most such metals had no gap in HSE06 either.", "r²SCAN+rVV10 can give a metal moments that are too large, or that the real one lacks, and can choose the wrong order."], "values": {"filled_shells": {"Ti 3d": {"electrons_per_atom": 2.8, "centre_eV": -2.28, "lower_mark_eV": -5.8, "upper_mark_eV": -0.3}, "Te 5s": {"electrons_per_atom": 1.8, "centre_eV": -11.54, "lower_mark_eV": -12.3, "upper_mark_eV": -9.3}, "Te 5p": {"electrons_per_atom": 4.4, "centre_eV": -3.18, "lower_mark_eV": -5.1, "upper_mark_eV": -1.4}, "Se 4p": {"electrons_per_atom": 4.5, "centre_eV": -3.36, "lower_mark_eV": -4.9, "upper_mark_eV": -2.0}}, "states_at_the_fermi_level_per_eV_per_atom": 0.37, "mean_states_per_eV_per_atom_in_ranges_from_the_fermi_level": {"−1.5 to 0 eV": 0.41, "−0.3 to 0 eV": 0.5, "0 to 0.3 eV": 0.42, "0 to 1.5 eV": 1.03}, "shares_at_the_fermi_level_percent": {"Ti 3d": 81, "Te 5p": 12, "Se 4p": 3, "Te 5s": 1, "the rest": 4}, "states_at_the_fermi_level_per_eV_per_atom_of_its_element": {"Ti 3d": 0.78, "Te 5s": 0.005, "Te 5p": 0.097, "Se 4p": 0.075}}, "structure": {"cell": {"a": 12.59, "b": 7.749, "c": 8.997, "beta": 132.54}, "sites": [["Ti", "2a", 0, 0, 0], ["Ti", "4h", 0, 0.2962, 0.5], ["Ti", "4i", 0.2619, 0, 0.0338], ["Te", "4i", 0.0297, 0, 0.3326], ["Te", "8j", 0.2047, 0.2584, 0.178], ["Se", "4i", 0.4642, 0, 0.6788]], "relaxed_in": "r²SCAN+rVV10", "starting_structure": "a calculated one, made by putting other elements into a structure from the Materials Project or the Crystallography Open Database and relaxing it with the learned potential PET-OMat"}, "ground_state": {"method": "r²SCAN+rVV10", "program": "our DFT code", "energy_above_hull_meV_per_atom": 6, "magnetic_order": "antiferromagnetic"}, "notes_on_the_results": {"notes": ["Within 1.5 eV of the Fermi level the density of states, per eV and atom and averaged over about 0.1 eV, is highest (1.60) at +1.00 eV. Within 1.5 eV of the Fermi level it is lowest (0.13) at −0.70 eV."]}, "run_times": {"this_property": ["Our DFT code, r²SCAN+rVV10 single point with density of states (26 atoms, 108 k-points, 500-point k-mesh for the density of states, spin-polarised): 4.2 min on 16 vCPUs (AMD EPYC)."]}}